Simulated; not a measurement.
{"formula": "Sr6(BP4O16)(PO4)", "space_group": "I-4c2", "property": "band gap", "method": {"name": "HSE06, without phonons or spin–orbit coupling, but for the values that name the coupling", "program": "dft"}, "notes": ["Coordinates of k are in the reciprocal axes of the conventional cell."], "structure": {"cell": {"a": 9.775, "c": 19.066}, "sites": [["Sr", "8e", 0.2209, 0.2209, 0.25], ["Sr", "16i", 0.0067, 0.3002, 0.0852], ["B", "4b", 0, 0, 0], ["P", "4c", 0, 0.5, 0.25], ["P", "16i", 0.0231, 0.2051, 0.9014], ["O", "16i", 0.0113, 0.3352, 0.4436], ["O", "16i", 0.0295, 0.3705, 0.7059], ["O", "16i", 0.0783, 0.0987, 0.9594], ["O", "16i", 0.0975, 0.1427, 0.3637], ["O", "16i", 0.1495, 0.2285, 0.8571]], "relaxed_in": "r²SCAN", "starting_structure": "a measured one from the Crystallography Open Database"}, "values": {"band_gap_eV": 6.59, "gap_type": "indirect, but nearly direct", "valence_top_at": "zone-boundary point k = (0, 0, 1)", "conduction_bottom_at": "Γ", "least_direct_gap_eV": 6.61, "least_direct_gap_at": "Γ", "band_gap_with_spin_orbit_eV": 6.59}, "ground_state": {"method": "r²SCAN", "program": "dft", "energy_above_hull_meV_per_atom": 7, "band_gap_eV": 5.48, "magnetic_order": "none"}, "notes_on_the_results": {"notes": ["Spin–orbit coupling doesn't change the gap in r²SCAN on this structure, and so is taken not to change HSE06's."], "on_the_method": {"known_error": "In our tests on 19 crystals other than halides to which it gave over 6 eV, HSE06 missed the measured gap, mostly an edge of absorption, by 0.65 eV on average, and was usually too narrow."}}, "run_times": {"this_property": ["HSE06 single point with band energies (64 atoms, 9 k-points, bands at 4 k-points): 1.8 min on 32 vCPUs (AMD EPYC).", "r²SCAN+SOC single point with band energies (64 atoms, 16 k-points, with a search for the band edges over many further k-points): 6.5 min on 16 vCPUs (AMD EPYC).", "Together these used 2.7 vCPU-hours.", "Of these, the runs added for a study of the band edges with spin–orbit coupling (methods run: r²SCAN+SOC) used 1.7 vCPU-hours.", "A calculation may also rest on runs that weren't added for it."]}}